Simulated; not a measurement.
{"formula": "CsAuBr3", "space_group": "I4/mmm", "property": "lattice thermal conductivity", "of": {"temperature_K": 600}, "method": {"name": "the phonons' Boltzmann equation with three-phonon, four-phonon and isotope scattering, and wave-like tunnelling between branches, on forces from r²SCAN+rVV10", "program": "The DFT code, phono3py 4.13 and FourPhonon 1.3, with our own scripts for the force constants", "known_error": "In our tests near 300 K, some in PBEsol, crystals that were too anharmonic for this method or had imaginary modes came out at 0.3 to 4 times the measured value."}, "notes": ["The crystal is taken as perfectly ordered, and any mixing of its elements on one kind of site, as in a solid solution, would usually lower the conductivity, and greatly if their masses differ widely.", "An element's sites are numbered in the order in which the structure lists them.", "Wavevectors q are in the reciprocal axes of the conventional cell.", "The values leave out spin–orbit coupling."], "caution": "Some of these results are doubtful; see the notes after them.", "values": {"conductivity_W_per_m_K": null}, "structure": {"cell": {"a": 7.677, "c": 11.26}, "sites": [["Cs", "4d", 0, 0.5, 0.25], ["Au", "2a", 0, 0, 0], ["Au", "2b", 0, 0, 0.5], ["Br", "4e", 0, 0, 0.2174], ["Br", "8h", 0.2704, 0.2704, 0]], "relaxed_in": "r²SCAN+rVV10", "starting_structure": "a calculated one from the Materials Project"}, "ground_state": {"method": "r²SCAN+rVV10", "program": "dft", "energy_above_hull_meV_per_atom": 0, "magnetic_order": "none"}, "notes_on_the_results": {"notes": ["The conductivity isn't settled, since in displacements as large as thermal motion's at 600 K the cubic forces are 33.4% of the harmonic ones, and we trust force constants of the lattice at rest only up to 30%. The fitted force constants give no imaginary phonon.", "Its phonons' widths are on average 21.9% of their frequencies, counting none as over 100%, where we trust this perturbation theory only up to 8%. Without four-phonon scattering, whose calculated rates are unsure once they are so high, the mean width would be 8.4%. The solution itself came to 0.21 W/(m K), as a mean over directions. That and the figures below may be far off, and count as no values. In our tests, crystals that were too anharmonic mostly came out at 0.4 to 0.9 times their measured conductivities, but CuI at 4 times. The force constants were fitted to the forces in 82 randomly displaced supercells, with Born charges found by perturbation theory with r²SCAN.", "By direction, the solution came to 0.23 W/(m K) in the plane of a and b, and 0.19 along c.", "The heat capacity is 1.24 MJ/(m³ K). In displacements as large as classical thermal motion's, the cubic forces are 33% of the harmonic ones. The strongest bonds set that figure, which says little of a loosely held atom. Over all the modes, most of which carry little heat, the phonons' widths are on average 21.9% of their frequencies, and would be 8.4% without four-phonon scattering. Four-phonon collisions make 37% of the scattering of those that carry the heat.", "Half of the heat is carried by phonons below 24 cm⁻¹, and nine tenths below 145, in a spectrum that reaches 240 and whose widest gap runs from 107 to 133. Half is carried by free paths of over 2.1 nm, in modes that hold 1.4% of the heat capacity. Half is carried by phonons that are faster than 1.3 km/s, and half by those that live longer than 1.5 ps. These medians follow whichever modes still carry the heat, so more scattering can raise them.", "By frequency, in steps of 20 cm⁻¹ from zero, the shares of the heat are 41, 36, 9, 3, 0, 0, 0, 5 and 4%, with 2% above 180. By branch, counted from the lowest at each wavevector, the first 6 carry 21, 28, 25, 1, 1 and 2%, and the other 24 together 23%.", "These are the 8 modes with the largest shares of the heat on this mesh of 810 wavevectors, each with its number of equivalent wavevectors, its frequency, speed and lifetime, and their joint share: branch 3 at q = (1/9, 0, 0), ×4, 12 cm⁻¹, 2.5 km/s, 7.5 ps, 4.3%; branch 3 at q = (1/9, 0, 1/5), ×8, 17 cm⁻¹, 2.3 km/s, 3.7 ps, 3.6%; branch 2 at q = (1/9, 0, 0), ×4, 7 cm⁻¹, 1.5 km/s, 17 ps, 3.4%; branch 3 at q = (0, 0, 1/5), ×2, 16 cm⁻¹, 2.6 km/s, 6.6 ps, 2.7%; branch 2 at q = (1/9, 0, 1/5), ×8, 12 cm⁻¹, 1.8 km/s, 4.7 ps, 2.6%; branch 3 at q = (1/9, 1/9, 0), ×4, 18 cm⁻¹, 2.6 km/s, 4.1 ps, 2.3%; branch 3 at q = (1/9, 1/9, 1/5), ×8, 21 cm⁻¹, 2.3 km/s, 2.6 ps, 2.2%; branch 2 at q = (2/9, 1/9, 1/5), ×16, 18 cm⁻¹, 1.7 km/s, 2.5 ps, 1.9%. The modes nearest Γ also stand for the longer waves that the mesh misses, so their shares, and those of the lowest frequencies, depend on the mesh. The four-phonon rates are sampled at random, so the lifetime and share of a mode that is scattered mostly that way can be far off.", "It would be 45% higher without four-phonon scattering, the same with one isotope of each element, and the same by relaxation times. Tunnelling between modes gives 48% of it, or 0.10 W/(m K), which is left out of the shares of the heat above. Our own correction for the longest sound waves, which phono3py's mesh samples poorly, gives 6% of the conductivity. In grains of 100 nm, whose walls scatter every phonon, it is 0.21 W/(m K), or 100% as much. That includes 0.10 W/(m K) of tunnelling, which was calculated again with the walls' scattering added to the modes' widths. Of the heat in those grains, tunnelling aside, half is carried below 24 cm⁻¹ and nine tenths below 146, and the lowest three branches carry 72%. With tunnelling, the conductivity within such a grain is 0.22 W/(m K) along a, 0.22 along b and 0.18 along c. Tunnelling isn't calculated again for the mean values without four-phonon scattering and with one isotope of each element, but is held at 0.10 W/(m K).", "By the fitted force constants, the lowest optical mode at Γ is 36 cm⁻¹, moving the atoms mostly perpendicular to c, with 100% of its kinetic energy on Br (100% on Br2); and the lowest mode of the waves that double the cell, at the zone-boundary point q = (0, 0, 1), is 24 cm⁻¹, moving the atoms mostly perpendicular to c, with 50% of its kinetic energy on Au (27% on Au1 and 23% on Au2) and 48% on Br (34% on Br2 and 14% on Br1). Under 40 cm⁻¹ the fit can be off by tens of cm⁻¹, and can hide a weak instability. A mode can be low because its atoms are heavy, so these shares needn't show which atom is held most loosely.", "At 600 K its phonons are strongly damped. Heat then also shifts their frequencies, which is left out, and can change the value by a third or more.", "A separate calculation of its harmonic spectrum, by frozen waves, found no imaginary mode at its own wavevectors.", "The remaining notes are on the crystal's structure and ground state.", "In r²SCAN+rVV10, a gap as narrow as this crystal's is often half the real one, or less."]}, "run_times": {"this_property": ["Drawing of randomly displaced supercells: 1 s on 4 vCPUs (Intel Xeon).", "r²SCAN+rVV10 single point, 86 runs: from 10 s (30 atoms, 9 k-points) to 32 s (40 atoms, 12 k-points) on 16 vCPUs, summing to 23 min.", "r²SCAN DFPT permittivity and Born charges with their ground state (10 atoms, 5×5×5 k-mesh, 14×14×14 k-mesh for the density and further k-points of its own for the field's response): 69 s on 16 vCPUs (AMD EPYC).", "phono3py and FourPhonon, phonon Boltzmann transport with three-phonon scattering and randomly sampled four-phonon processes, after a fit of force constants to given forces (10 atoms, 810 three-phonon q-points): 2.3 min on 16 vCPUs (Intel Xeon).", "Together these used 7.1 vCPU-hours."]}}